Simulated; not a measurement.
{"formula": "Zr3Cu4Zn4", "space_group": "C2/m", "property": "orbital make-up of the electronic states", "method": {"name": "r²SCAN, with Löwdin's projections of the states", "program": "our DFT code", "known_error": "In our tests on 61 crystals, our DFT code and VASP agreed within 0.05 eV on a centre and 1 point on a share nine times in ten, but another choice of orbitals often changes a share by 10 to 60% of itself, and typically moves a centre by 0.1 eV, or by 0.3 for an early metal's d and 0.7 for a metal's p."}, "notes": ["Our DFT code projects the states on free atoms' orbitals, made orthogonal by Löwdin's method, and our own script averages over energy, so counts and shares are approximate.", "A shell's centre is the mean energy of the middle 80% of its filled states, over all its element's atoms, and its marks are the means around their 10% and 90% points. Its count includes its share of the bonds, so a formally empty shell has one too.", "In our tests against measurement (in arXiv:1505.05245 and arXiv:2007.11150), r²SCAN put the d states of Zn and Cd 1.6 to 3.2 eV too high.", "Energies are from the Fermi level, and states are counted down to −12 eV, or −17 for Zr 4d and Zn 3d. A shell may have gaps between its marks, so its centre is a mean and needn't be a level. Weight in a distant band can pull a mark far out, and the centre too.", "Densities of states are of both spins, and are converged to about 5%, except beside narrow peaks and in dips. Those at the Fermi level are averaged over about 0.1 eV, so beside a steep edge they take in its tail.", "The rest of the states lies in shells that aren't named, such as most elements' outer s, or in no orbital, as between the atoms. Most metals' empty p shells aren't projected on, so their neighbours' counts and shares take in part of that weight."], "values": {"filled_shells": {"Zr 4d": {"electrons_per_atom": 3.5, "centre_eV": -1.99, "lower_mark_eV": -5.4, "upper_mark_eV": -0.2}, "Cu 3d": {"electrons_per_atom": 9.7, "centre_eV": -3.3, "lower_mark_eV": -4.2, "upper_mark_eV": -2.4}, "Zn 3d": {"electrons_per_atom": 9.9, "centre_eV": -7.3, "lower_mark_eV": -7.6, "upper_mark_eV": -6.9}}, "states_at_the_fermi_level_per_eV_per_atom": 0.66, "mean_states_per_eV_per_atom_in_ranges_from_the_fermi_level": {"−1.5 to 0 eV": 0.6, "−0.3 to 0 eV": 0.76, "0 to 0.3 eV": 0.59, "0 to 1.5 eV": 0.44}, "shares_at_the_fermi_level_percent": {"Zr 4d": 61, "Cu 3d": 8, "Zn 3d": 1, "the rest": 30}, "states_at_the_fermi_level_per_eV_per_atom_of_its_element": {"Zr 4d": 1.49, "Cu 3d": 0.14, "Zn 3d": 0.02}}, "structure": {"cell": {"a": 9.58, "b": 4.291, "c": 8.356, "beta": 95.44}, "sites": [["Zr", "2a", 0, 0, 0], ["Zr", "4i", 0.1871, 0, 0.7128], ["Cu", "4i", 0.3744, 0, 0.4833], ["Cu", "4i", 0.4829, 0, 0.7696], ["Zn", "4i", 0.1206, 0, 0.3443], ["Zn", "4i", 0.3086, 0, 0.0411]], "relaxed_in": "r²SCAN", "starting_structure": "a calculated one from the Alexandria database"}, "ground_state": {"method": "r²SCAN", "program": "our DFT code", "energy_above_hull_meV_per_atom": 77, "magnetic_order": "none"}, "notes_on_the_results": {"notes": ["Within 1.5 eV of the Fermi level the density of states, per eV and atom and averaged over about 0.1 eV, is highest (0.78) at −0.15 eV. Within 1.5 eV of the Fermi level it is lowest (0.31) at +1.05 eV."]}, "run_times": {"this_property": ["Our DFT code, r²SCAN single point with density of states (11 atoms, 405 k-points, 2,312-point k-mesh for the density of states): 67 s on 16 vCPUs (Intel Xeon)."]}}